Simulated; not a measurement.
{"formula": "Y3Fe5O12", "space_group": "Ia-3d", "property": "the elastic constants, and the bulk, shear and Young's moduli, in HSE06", "method": {"name": "small strains in HSE06, starting from the crystal as relaxed in HSE06", "program": "dft", "run_in": "HSE06", "as_run": ["The DFT code strained the relaxed crystal in HSE06. Its stresses aren't corrected for its coarse k-mesh, since we make no such correction for a magnetic insulator."], "in_general": "The crystal is relaxed in HSE06, with D3 dispersion if its ground state is in HSE06+D3 or has layers, chains or molecules, and strained slightly along each independent direction, in its magnetic order. Each cell's atoms are relaxed on a coarse k-mesh, and r²SCAN's change of stress on a fine one corrects for that, except in magnetic, correlated or nearly gapless insulators. The moduli are Hill's means at 0 K. The DFT code relaxes the crystal and each strained cell's atoms, and gives the stresses. Our own scripts combine them and fit the constants."}, "notes": ["The DFT code strained the relaxed crystal in HSE06. Its stresses aren't corrected for its coarse k-mesh, since we make no such correction for a magnetic insulator."], "values": {"bulk_modulus_in_HSE06_in_GPa": 164, "shear_modulus_in_HSE06_in_GPa": 79, "Young's_modulus_in_HSE06_in_GPa": 204}, "structure": {"cell": {"a": 12.366}, "sites": [["Y", "24c", 0.125, 0, 0.25], ["Fe", "16a", 0, 0, 0], ["Fe", "24d", 0.375, 0, 0.25], ["O", "96h", 0.0268, 0.0563, 0.6508]], "relaxed_in": "HSE06", "starting_structure": "a measured one from the Crystallography Open Database"}, "notes_on_the_results": {"notes": ["Elastic constants in GPa (atoms relaxed under strains of about 1%): C₁₁ = 270, C₁₂ = 112, C₄₄ = 78.6.", "A polycrystal, by Hill's mean: bulk modulus 164 GPa, shear modulus 78.8 GPa, Young's modulus 204 GPa, Poisson's ratio 0.29."]}, "run_times": {"this_calculation": ["HSE06 relaxation in a fixed cell for the elastic constants, 3 runs (80 atoms, 2 k-points, spin-polarised): from 9.8 min (1 step) to 34 min (8 steps) on 32 vCPUs (Intel Xeon), summing to 74 min."]}}